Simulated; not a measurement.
{"formula": "NbCoAuZn", "space_group": "P4mm", "property": "relaxed structure and formation energy", "method": {"name": "r²SCAN", "program": "our DFT code", "known_error": "On magnetic metals in our tests, it missed measured formation enthalpies by 0.08 eV per atom and volumes by 2% on average. Its competing phases and elements may have used any of our builds. Put on one zero, their energies agreed within 0.13 meV per atom in nine of ten, but about one magnetic run in fifty ended in another state."}, "notes": ["A learned potential took the relaxation's first steps, and DFT finished it. No distortion of lower symmetry was looked for, except any that an order of spins or orbitals brings, so the crystal may be unstable against one.", "The values with spin–orbit coupling rest on a further run, with no atom moved and the spins started along c. All the others leave it out. In our tests on six compounds, our DFT code and VASP differed by 0.01 eV per atom on average in the coupling's effect on the formation energy.", "The hull is built from a list of measured and predicted phases of these elements, in the same method. Most of those were relaxed by a learned potential and then loosely by DFT, which in a few left the potential's cell as it was.", "In our tests the cohesive energies of 22 transition metals missed by 0.4 eV per atom on average, and a compound carries its elements' errors in proportion.", "The states at the Fermi level are averaged over about 0.1 eV.", "Our list of phases has no other structure of this formula, so none was compared.", "r²SCAN puts the magnetic metals Cr, Fe and Co too low in energy beside many of their compounds, so one that has been made can seem unstable, most of all where that element is among its competing phases. In our tests, the formation energies of CoSb, Co₂P, Zr₂Co, HfCo₂, FeGe, FeSi and Cr₃Si lay about 0.1 to 0.2 eV per atom above measured ones, but those of Pt's alloys with Cr or Fe (CrPt₃, FePt, FePt₃ and Fe₃Pt) lay about as far below.", "r²SCAN can give a metal moments that are too large, or that the real one lacks, and can choose the wrong order."], "values": {"formation_energy_eV_per_atom": -0.157, "energy_above_hull_meV_per_atom": 38, "cohesive_energy_eV_per_atom": 4.17, "band_gap_eV": 0.0, "states_at_fermi_level_per_eV_per_atom": 0.4, "unenhanced_sommerfeld_coefficient_mJ_per_K2_per_mol_of_atoms": 0.94, "density_g_per_cm3": 11.59, "volume_Å3_per_atom": 14.84, "magnetic_order": "antiferromagnetic", "kind_of_order_is_decided_in_this_method": true, "net_moment_μB_per_formula_unit": 0.0, "formation_energy_with_spin_orbit_eV_per_atom": -0.169, "band_gap_with_spin_orbit_eV": 0.0, "states_at_fermi_level_with_spin_orbit_per_eV_per_atom": 0.4, "dimensions_of_bonding": 3, "is_polar": true, "nearest_neighbours_Å": {"Co–Zn": 2.5, "Nb–Co": 2.64, "Au–Zn": 2.76}, "neighbours": {"Nb": "4 Co at 2.64 Å, 4 Nb at 2.89 Å, 4 Au at 2.96 Å and 1 Zn at 3.11 Å", "Co": "4 Zn at 2.50 Å, 4 Nb at 2.64 Å and 4 Co at 2.89 Å", "Au": "4 Zn at 2.76 Å, 4 Au at 2.89 Å and 4 Nb at 2.96 Å", "Zn": "4 Co at 2.50 Å, 4 Au at 2.76 Å, 4 Zn at 2.89 Å and 1 Nb at 3.11 Å"}, "shortest_distances_of_other_pairs_Å": {"Co–Au": 3.3}, "lowest_mixture_of_other_formulas": [{"formula": "NbCo2Zn", "space_group": "Fm-3m", "share_of_atoms": 0.5, "formation_energy_eV_per_atom": -0.182, "structure_is_from": "the Materials Project"}, {"formula": "AuZn", "space_group": "P2_13", "share_of_atoms": 0.25, "formation_energy_eV_per_atom": -0.232, "structure_is_by_analogy": true}, {"formula": "Nb3Au2", "space_group": "I4/mmm", "share_of_atoms": 0.156, "formation_energy_eV_per_atom": -0.193, "structure_is_from": "the Materials Project"}, {"formula": "NbAu2", "space_group": "P6/mmm", "share_of_atoms": 0.094, "formation_energy_eV_per_atom": -0.168, "structure_is_from": "the Materials Project"}], "energy_above_that_mixture_meV_per_atom": 38}, "structure": {"cell": {"a": 2.886, "c": 7.124}, "sites": [["Nb", "1a", 0, 0, 0], ["Co", "1b", 0.5, 0.5, 0.2345], ["Au", "1b", 0.5, 0.5, 0.6984], ["Zn", "1a", 0, 0, 0.4369]], "relaxed_in": "r²SCAN", "before_relaxation": {"source": "a calculated one from the Alexandria database", "space_group": "P4mm", "cell": {"a": 2.873, "c": 7.274}, "sites": [["Nb", "1a", 0, 0, 0], ["Co", "1b", 0.5, 0.5, 0.2292], ["Au", "1b", 0.5, 0.5, 0.6988], ["Zn", "1a", 0, 0, 0.4315]]}}, "notes_on_the_results": {"notes": ["The formation energy is relative to bcc Nb, ferromagnetic fcc Co (lower in r²SCAN than its usual form), fcc Au and hcp Zn.", "The AuZn in the mixture lies 10 meV per atom below a measured form, which is in space group Pm-3m (COD 1510322)."]}, "run_times": {"relaxation_and_ground_state": ["The learned potential PET-OMat, first guess at the structure, which DFT may not use (4 atoms): 9 s on 4 vCPUs (AMD EPYC).", "Our DFT code, r²SCAN single point, 12 runs: from 5 s (4 atoms, 726 k-points, light settings) to 85 s (16 atoms, 200 k-points, spin-polarised, light settings) on 4 vCPUs, summing to 5.0 min.", "Our DFT code, r²SCAN single point, 3 runs (spin-polarised): from 37 s (16 atoms, 1,024 k-points) to 39 s (8 atoms, 2,048 k-points) on 16 vCPUs, summing to 1.9 min.", "Our DFT code, r²SCAN relaxation (4 atoms, 648 k-points, spin-polarised, 8 steps): 37 s on 4 vCPUs (Intel Xeon).", "Our DFT code, r²SCAN relaxation, 5 runs (spin-polarised): from 11 s (8 atoms, 400 k-points, 6 steps) to 43 s (8 atoms, 320 k-points, 6 steps) on 16 vCPUs, summing to 2.3 min.", "Our DFT code, r²SCAN single point with band energies (8 atoms, 2,048 k-points, bands at 172 k-points, spin-polarised): 35 s on 16 vCPUs (AMD EPYC).", "Our DFT code, r²SCAN single point with density of states (8 atoms, 147 k-points, 1,176-point k-mesh for the density of states, spin-polarised): 37 s on 4 vCPUs (Intel Xeon).", "Our DFT code, r²SCAN+SOC single point with density of states (8 atoms, 147 k-points, 1,176-point k-mesh for the density of states): 15 s on 16 vCPUs (AMD EPYC).", "Together these used 1.8 vCPU-hours."]}}